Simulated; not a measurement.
{"series": "Nb adatoms on faces of Ni", "what_changes": "the face", "about": "These values are gathered from the members' own records, and the series may have further members that aren't given here. A pair of members is compared in the methods that have both. The methods disagree on it if two put it in opposite orders, each by more than any stated margin, and it's otherwise too close to tell if one is within that margin. Signs are counted likewise. A percentage is null where the mean size is within the margin. Agreement between methods doesn't show that they're right.", "quantities": [{"quantity": "barrier for hopping, in the easiest direction, in eV", "methods_and_checks": ["Plane-wave PAW in the DFT code. Sites and paths were searched on a learned potential that was corrected to each member's first method, and were converged in every semilocal one, while any hybrid's values are single points. A barrier for hopping is the highest saddle on the lowest route that was found from the adatom's lowest site to a copy of it, less that site's energy. On flat faces, mostly of metals, r²SCAN+rVV10's barriers have a median error of 26% against 87 measurements, which misses our mark of 20%."], "members": [{"member": "Ni(100)", "RPBE": 0.924, "r²SCAN+rVV10": 0.878}, {"member": "Ni(111)", "RPBE": 0.109, "r²SCAN+rVV10": 0.132}], "agreement": {"margin": 0.02, "r²SCAN+rVV10 against RPBE": {"on_each_member's_sign": {"agree": 2, "disagree": 0}, "on_each_pair's_order": {"agree": 1, "disagree": 0}, "mean_difference": -0.0115, "mean_absolute_difference_as_percent_of_the_mean_size": 6.7, "mean_absolute_difference_in_changes_between_members_as_percent_of_their_mean_size": 8.5}}}, {"quantity": "adsorption energy, in eV", "methods_and_checks": ["Plane-wave PAW in the DFT code. Sites and paths were searched on a learned potential that was corrected to each member's first method, and were converged in every semilocal one, while any hybrid's values are single points. An adsorption energy is from the clean slab and the free atom, and is negative where the atom binds. Against 26 measured adsorption energies of metal atoms, nearly all on metals, r²SCAN+rVV10's median error is 26% (0.53 eV; always guessing the measured median gives 15%), and it binds too strongly in 21. That misses our mark of 10%."], "members": [{"member": "Ni(100)", "RPBE": -5.634, "r²SCAN+rVV10": -5.972}, {"member": "Ni(111)", "RPBE": -5.069, "r²SCAN+rVV10": -5.312}], "agreement": {"margin": 0.02, "r²SCAN+rVV10 against RPBE": {"on_each_member's_sign": {"agree": 2, "disagree": 0}, "on_each_pair's_order": {"agree": 1, "disagree": 0}, "mean_difference": -0.291, "mean_absolute_difference_as_percent_of_the_mean_size": 5.4, "mean_absolute_difference_in_changes_between_members_as_percent_of_their_mean_size": 16.8}}}]}